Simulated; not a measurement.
{"material": "amorphous SiO₂/largely crystalline HfO₂ with an oxide layer of 75% Yb and 25% Ti", "family": "dipole layers between amorphous silica and largely crystalline hafnia", "design": {"dopant": "Ti", "codopant": "Yb", "share": 75}, "added_cations_1e14_per_cm2": {"Ti": 1.81, "Yb": 5.44}, "method": "Learned potentials made this structure. NEP89 quenched the two films, and PET-MAD relaxed them, and then, with every mass set to 25 u, melted the middle of the stack at 5000 K, held it at 3200 K for 4.5 ps, cooled it to 1400 K in 9 ps and then to 100 K, and relaxed it. r²SCAN in VASP at 420 eV (PAW, Γ point, dipole correction) then relaxed it for up to 12 steps, towards 0.12 eV/Å. Atoms tagged 0 stayed where the potentials put them, and those tagged 2 moved as one body. A threshold shift is the vacuum step of a blank, which is the same stack with a layer of HfO₂, less this stack's. The learned potential is poor for open 4f shells, so it melted Lu in place of Yb, and only the DFT relaxation tells the two apart. There Yb is trivalent, with its 4f electrons held in the core, so their levels are left out of the gap. Our DFT code has no PAW file of Eu, Gd or Yb with 4f in the core, so VASP calculated these cells. The undoped ones are our DFT code's.", "check_against_measurements": "This method missed its check: for six elements, differences between mean shifts were 0.32 V off, where 0.25 was allowed and predicting no change gives 0.44. That supports a large change's direction, and not its size. The other quantities are unchecked. Measured with Ti alone, in other stacks: about +0.25 V for 1 nm of its oxide (Maeng et al., Applied Physics Letters 96, 082905, 2010). No measured shift was compared for Yb.", "limits": "There is no silicon channel, gate metal or fixed charge, and the layer was put at the interface by hand. The potentials have no explicit long-range electrostatics. PET-MAD's energies favour large dipoles more than r²SCAN's do, so it probably exaggerates differences between layers. The slab's free faces can set its gap. The melt's height is fixed by an assumed volume for each oxide, which the added thickness mostly repeats.", "note": "This is one small glass. Its step scatters from glass to glass by 0.6 to 1.2 V, depending on the layer, so only the mean of many is a prediction. A state's shares are of its weight inside VASP's PAW spheres, and another division would give other shares.", "zero_of_the_shifts": "The blank only adds HfO₂ to HfO₂, which should shift nothing, yet its vacuum step lies 0.26 ± 0.05 V from that of the stack with no layer, for an unknown cause. So the zero of these shifts is unsure by about that much, and those from the blank were mostly more negative than the measured ones. This layer's mean shift is negative from the blank and positive from the stack with no layer, so the calculation doesn't show which way it moves a threshold.", "threshold_shift_of_all_cells_V": {"mean": -0.137, "standard_error": 0.068, "cells": 126, "mean_from_the_stack_with_no_layer": 0.123}, "r2SCAN": {"vacuum_step_hafnia_less_silica_eV": -1.998, "slab_gap_eV": 3.046, "highest_filled_state_shares": {"Si": 0.0, "O": 0.89, "Hf": 0.07, "Yb": 0.04, "Ti": 0.0}, "lowest_empty_state_shares": {"Si": 0.01, "O": 0.1, "Hf": 0.0, "Yb": 0.02, "Ti": 0.87}, "threshold_shift_V": 0.49, "largest_force_left_eV_per_angstrom": 0.16, "dopants": {"Ti": {"effective_coordination_number": 4.24, "oxygen_bond_angstrom": 1.872, "share_of_its_oxygens_on_Si": 0.67, "share_of_its_oxygens_on_Hf": 0.33}, "Yb": {"effective_coordination_number": 5.17, "oxygen_bond_angstrom": 2.198, "share_of_its_oxygens_on_Si": 0.59, "share_of_its_oxygens_on_Hf": 0.55}}, "Si_O_Si_bridges": 38, "oxygens_on_one_Si": 21, "O_O_bonds": 0}, "structure_from_the_learned_potentials": {"cell_angstrom": [10.5, 10.5, 29.0], "elements": "Si O O O O O O Si O Si O O Si O Si Si O O O O O O O Si O Si Si Si O Si O O Si O Si O O O Si Si O O O O O O Si Si O O O O O O Si Si O O O O O Si Si O O O O Si O Si O Si O Hf Hf O Hf Hf Hf O O Hf Hf O O Hf Hf O Hf O O O O O O O Hf O Hf Hf O O O Hf O O O O O O Hf O O Hf O O O Hf O O O Hf O O O Hf O Hf O O O O O O O Hf Hf O Hf Hf O O O O O O Yb O O Yb O Yb O Yb O Ti Yb O O O Yb O O Ti O", "tags": "000101010101000101100110101010011100000101101001111000110010110010111110122221212221221211212122211112212211221111111222222112211121212112212111111111111111111111111", "positions_angstrom": [[4.192, 7.309, 6.305], [10.113, 2.678, 6.981], [5.676, 0.878, 5.183], [3.342, 5.774, 11.543], [7.445, 2.252, 6.688], [8.172, 9.143, 15.212], [2.158, 2.069, 6.459], [7.604, 0.073, 14.618], [2.629, 6.923, 6.077], [2.339, 0.955, 12.46], [1.363, 6.406, 8.405], [1.169, 8.425, 10.4], [7.486, 5.762, 8.639], [6.693, 7.176, 8.526], [5.198, 10.013, 6.002], [8.38, 0.3, 9.842], [8.448, 8.192, 6.438], [7.775, 5.193, 10.096], [0.836, 5.804, 10.944], [10.499, 6.681, 6.038], [5.989, 3.708, 5.315], [3.631, 3.396, 10.187], [9.594, 7.404, 10.23], [3.377, 1.341, 7.255], [1.886, 9.895, 12.755], [1.363, 6.176, 6.778], [0.616, 3.348, 13.228], [5.959, 2.256, 6.065], [1.136, 5.601, 16.194], [1.162, 3.162, 7.141], [6.44, 9.789, 7.023], [0.874, 8.626, 14.981], [0.674, 6.983, 9.776], [9.693, 10.281, 10.697], [8.837, 1.728, 7.286], [5.156, 6.067, 5.945], [8.263, 9.516, 8.841], [6.666, 4.734, 7.685], [5.213, 7.354, 9.143], [2.59, 5.72, 16.772], [4.788, 8.552, 5.399], [5.425, 4.332, 11.715], [4.822, 5.79, 9.541], [4.737, 2.256, 7.165], [7.644, 4.654, 12.973], [1.644, 3.34, 8.697], [6.424, 5.077, 6.091], [6.046, 4.568, 13.171], [7.092, 0.468, 10.777], [3.982, 0.942, 12.491], [9.626, 6.23, 13.965], [8.926, 6.031, 7.956], [8.643, 1.626, 8.893], [3.774, 10.405, 6.671], [4.304, 4.793, 10.681], [10.162, 8.794, 11.088], [4.245, 7.67, 7.902], [7.83, 5.786, 5.59], [5.157, 8.428, 10.359], [1.404, 4.589, 6.454], [2.909, 4.682, 17.998], [2.067, 8.656, 13.821], [8.938, 6.659, 6.445], [8.978, 0.225, 6.673], [9.279, 7.077, 16.273], [2.813, 1.052, 8.752], [1.525, 2.013, 13.413], [2.475, 2.349, 9.711], [1.88, 1.571, 10.996], [1.916, 5.894, 12.21], [1.753, 7.28, 12.971], [8.029, 9.513, 7.231], [7.225, 1.266, 15.792], [9.602, 1.466, 23.39], [4.354, 9.299, 22.29], [0.855, 7.86, 23.814], [6.103, 1.464, 23.391], [9.765, 5.131, 15.846], [9.602, 6.715, 23.389], [0.934, 9.44, 20.117], [2.604, 8.182, 21.997], [7.852, 9.302, 22.293], [2.603, 6.712, 23.386], [4.337, 9.387, 20.131], [0.85, 5.419, 23.756], [0.853, 4.048, 22.288], [9.516, 5.664, 19.632], [7.848, 5.422, 23.763], [4.44, 2.872, 18.527], [5.488, 7.539, 16.552], [7.854, 2.614, 23.817], [6.11, 9.382, 18.174], [6.103, 2.934, 22.001], [6.137, 4.163, 18.078], [7.854, 7.863, 23.817], [4.352, 7.86, 23.815], [7.851, 4.052, 22.291], [0.782, 6.778, 19.348], [7.584, 2.679, 17.379], [5.968, 0.168, 19.727], [2.474, 2.202, 18.605], [2.603, 2.932, 21.996], [4.351, 2.611, 23.815], [2.254, 1.189, 16.656], [7.848, 0.172, 23.765], [9.591, 0.212, 21.806], [9.057, 1.868, 18.492], [4.347, 4.275, 20.144], [0.855, 2.61, 23.814], [2.598, 0.208, 21.804], [2.415, 0.477, 19.736], [8.076, 3.938, 15.906], [10.221, 3.574, 14.564], [2.552, 5.743, 19.702], [4.306, 1.427, 19.967], [1.645, 4.604, 13.113], [0.792, 0.315, 17.926], [0.853, 9.298, 22.289], [9.602, 8.186, 22.001], [6.098, 0.211, 21.805], [0.85, 0.169, 23.758], [4.353, 4.049, 22.288], [2.6, 5.458, 21.804], [7.902, 4.383, 20.215], [9.399, 9.092, 18.252], [6.103, 6.712, 23.39], [6.097, 5.461, 21.803], [4.389, 8.368, 18.24], [0.649, 1.545, 20.156], [6.207, 1.687, 18.435], [4.353, 0.169, 23.761], [9.678, 4.525, 17.994], [6.104, 8.185, 22.002], [4.487, 6.731, 19.461], [9.59, 5.462, 21.804], [6.204, 5.422, 19.64], [0.448, 2.843, 18.552], [9.602, 2.936, 22.001], [2.603, 1.462, 23.388], [9.706, 0.124, 19.588], [4.352, 5.418, 23.76], [3.002, 9.845, 17.954], [0.923, 2.651, 16.64], [0.895, 4.334, 20.067], [4.121, 2.16, 16.624], [3.674, 5.612, 15.6], [7.757, 8.196, 17.326], [6.159, 10.313, 13.845], [5.619, 6.015, 13.814], [4.789, 1.38, 14.638], [9.74, 8.511, 12.633], [5.522, 10.058, 11.674], [7.839, 9.989, 20.209], [8.25, 2.852, 13.988], [2.71, 7.184, 17.557], [9.66, 7.963, 14.467], [9.091, 5.362, 11.641], [5.865, 3.196, 14.027], [9.949, 3.433, 12.111], [8.628, 0.82, 13.665], [0.93, 8.597, 17.928], [7.77, 6.665, 19.006], [3.576, 8.32, 14.376], [4.681, 6.98, 15.015], [2.943, 0.419, 15.029]]}, "structure_after_r2SCAN": {"cell_angstrom": [10.5, 10.5, 29.0], "elements": "Si O O O O O O Si O Si O O Si O Si Si O O O O O O O Si O Si Si Si O Si O O Si O Si O O O Si Si O O O O O O Si Si O O O O O O Si Si O O O O O Si Si O O O O Si O Si O Si O Hf Hf O Hf Hf Hf O O Hf Hf O O Hf Hf O Hf O O O O O O O Hf O Hf Hf O O O Hf O O O O O O Hf O O Hf O O O Hf O O O Hf O O O Hf O Hf O O O O O O O Hf Hf O Hf Hf O O O O O O Yb O O Yb O Yb O Yb O Ti Yb O O O Yb O O Ti O", "tags": "000101010101000101100110101010011100000101101001111000110010110010111110122221212221221211212122211112212211221111111222222112211121212112212111111111111111111111111", "positions_angstrom": [[4.192, 7.309, 6.305], [10.113, 2.678, 6.981], [5.676, 0.878, 5.183], [3.564, 5.782, 11.778], [7.445, 2.252, 6.688], [8.301, 8.83, 15.042], [2.158, 2.069, 6.459], [7.764, -0.219, 14.467], [2.629, 6.923, 6.077], [2.425, 0.839, 12.354], [1.363, 6.406, 8.405], [1.315, 8.479, 10.348], [7.486, 5.762, 8.639], [6.693, 7.176, 8.526], [5.198, 10.013, 6.002], [8.447, 0.292, 9.834], [8.448, 8.192, 6.438], [7.809, 5.234, 10.101], [1.086, 5.861, 10.978], [10.499, 6.681, 6.038], [5.989, 3.708, 5.315], [3.533, 3.45, 10.264], [9.752, 7.388, 10.251], [3.377, 1.341, 7.255], [1.943, 9.796, 12.62], [1.363, 6.176, 6.778], [0.829, 3.259, 13.053], [5.959, 2.256, 6.065], [1.18, 5.156, 15.923], [1.162, 3.162, 7.141], [6.44, 9.789, 7.023], [1.054, 8.56, 15.069], [0.833, 7.004, 9.807], [9.788, 10.278, 10.644], [8.837, 1.728, 7.286], [5.156, 6.067, 5.945], [8.263, 9.516, 8.841], [6.666, 4.734, 7.685], [5.213, 7.354, 9.143], [2.667, 5.316, 16.403], [4.788, 8.552, 5.399], [5.55, 4.174, 11.54], [4.76, 5.813, 9.561], [4.737, 2.256, 7.165], [7.873, 4.2, 12.704], [1.644, 3.34, 8.697], [6.424, 5.077, 6.091], [6.28, 4.263, 12.95], [7.188, 0.467, 10.806], [4.072, 0.819, 12.408], [9.653, 6.06, 13.739], [8.926, 6.031, 7.956], [8.643, 1.626, 8.893], [3.774, 10.405, 6.671], [4.33, 4.796, 10.721], [10.317, 8.816, 11.05], [4.245, 7.67, 7.902], [7.83, 5.786, 5.59], [5.16, 8.406, 10.351], [1.404, 4.589, 6.454], [2.994, 4.265, 17.628], [2.36, 8.796, 13.941], [8.938, 6.659, 6.445], [8.978, 0.225, 6.673], [9.574, 6.846, 16.143], [2.813, 1.052, 8.752], [1.783, 1.948, 13.397], [2.464, 2.356, 9.71], [1.908, 1.492, 10.958], [2.071, 5.944, 12.33], [1.792, 7.301, 13.129], [8.029, 9.513, 7.231], [7.374, 1.028, 15.572], [9.639, 1.05, 22.976], [4.391, 8.883, 21.874], [0.892, 7.444, 23.399], [6.14, 1.048, 22.976], [9.786, 4.89, 15.554], [9.639, 6.299, 22.974], [0.968, 9.035, 19.755], [2.641, 7.767, 21.582], [7.889, 8.886, 21.878], [2.64, 6.296, 22.972], [4.41, 8.992, 19.744], [0.886, 5.004, 23.341], [0.89, 3.633, 21.873], [9.549, 5.274, 19.266], [7.885, 5.006, 23.348], [4.459, 2.482, 18.153], [5.605, 7.06, 16.372], [7.891, 2.198, 23.402], [6.116, 9.068, 17.76], [6.14, 2.519, 21.586], [6.11, 3.846, 17.697], [7.891, 7.448, 23.402], [4.389, 7.445, 23.4], [7.888, 3.636, 21.876], [0.791, 6.341, 18.944], [7.708, 2.518, 17.215], [6.025, -0.181, 19.319], [2.498, 1.762, 18.193], [2.64, 2.516, 21.581], [4.388, 2.195, 23.4], [2.197, 0.768, 16.314], [7.885, -0.243, 23.35], [9.628, -0.203, 21.391], [9.126, 1.482, 18.222], [4.39, 3.859, 19.759], [0.892, 2.195, 23.4], [2.635, -0.208, 21.39], [2.445, 0.033, 19.338], [8.121, 3.69, 15.65], [10.261, 3.378, 14.276], [2.58, 5.356, 19.304], [4.33, 1.012, 19.539], [1.759, 4.587, 13.135], [0.825, -0.096, 17.587], [0.89, 8.883, 21.874], [9.638, 7.771, 21.586], [6.135, -0.204, 21.39], [0.886, -0.246, 23.343], [4.39, 3.634, 21.873], [2.636, 5.042, 21.389], [7.904, 3.944, 19.787], [9.423, 8.738, 17.942], [6.14, 6.296, 22.975], [6.134, 5.045, 21.388], [4.421, 7.987, 17.902], [0.732, 1.137, 19.795], [6.3, 1.406, 18.116], [4.39, -0.246, 23.346], [9.643, 4.077, 17.664], [6.141, 7.769, 21.587], [4.507, 6.341, 19.128], [9.627, 5.046, 21.389], [6.206, 5.064, 19.265], [0.498, 2.431, 18.225], [9.639, 2.52, 21.586], [2.64, 1.047, 22.973], [9.754, -0.268, 19.233], [4.389, 5.003, 23.345], [3.022, 9.418, 17.586], [0.881, 2.203, 16.295], [0.94, 3.927, 19.684], [4.078, 1.732, 16.262], [3.74, 5.262, 15.216], [7.8, 7.829, 17.05], [6.305, 10.062, 13.702], [5.999, 5.7, 13.681], [4.95, 1.13, 14.43], [9.91, 8.507, 12.598], [5.608, 9.98, 11.582], [7.863, 9.581, 19.819], [8.356, 2.48, 13.854], [2.771, 6.758, 17.231], [9.91, 7.792, 14.294], [9.293, 5.183, 11.512], [6.015, 2.882, 13.791], [10.373, 3.331, 11.768], [8.832, 0.478, 13.524], [0.877, 8.154, 17.416], [7.814, 6.273, 18.684], [3.858, 8.032, 14.189], [4.865, 6.612, 14.76], [2.997, -0.249, 14.766]]}, "run_times": ["melt and quench of 2 cells with the learned potential PET-MAD, 64 runs (165 atoms): 2,220 to 6,643 s each on 4 vCPUs (AMD EPYC, Intel Xeon).", "r²SCAN relaxation in VASP, 127 runs (165 atoms): 1,233 to 15,288 s each on 16 vCPUs (AMD EPYC, Intel Xeon).", "HSE06 single point in VASP, 4 runs (165 atoms): 1,239 to 1,842 s each on 16 vCPUs (AMD EPYC, Intel Xeon)."]}